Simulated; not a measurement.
{"formula": "K4LaNp3O12", "space_group": "Im-3m", "property": "refractive index and optical absorption", "method": {"name": "r²SCAN by independent particles, moved to HSE06's gap, without excitons, local fields, phonons or spin–orbit coupling", "program": "dft", "known_error": "In our test on PbTe, whose gap spin–orbit coupling nearly closes, this method falsely made it a solar cell of 28% efficiency."}, "notes": ["Spin–orbit coupling, which is left out, splits a partly filled f shell, and may change the gap and this spectrum markedly.", "The onsets share the error of HSE06's gap. We have no test on such magnets, and in our tests on four magnetic dioxides of actinides HSE06 missed the measured gap by 0.3 eV on average.", "The remaining notes are on the crystal's structure and ground state.", "A partly filled 5f shell has several states in r²SCAN, and a calculation can end in one that is up to 0.1 eV per atom above the lowest, with another gap and another ranking of the magnetic orders.", "The ground state's moments on neptunium are the spins alone, without the orbital moments that spin–orbit coupling brings. The real moments on neptunium, and their order, may be quite different, or they may vanish.", "r²SCAN puts the filled 5f levels of neptunium too high and the empty ones too low, so the real gap may be much wider than r²SCAN's, as it was by 1.5 to 2 eV in our tests of three dioxides.", "The ground state's two gaps alone don't show whether spin–orbit coupling has inverted the bands.", "With spin–orbit coupling a gap in r²SCAN is usually too narrow, unless the bands are inverted, so it needn't be nearer the real one than the gap without.", "r²SCAN can choose the wrong magnetic order, or give one to a crystal that really has none."], "caution": "Some of these results are doubtful; see the notes after them.", "structure": {"cell": {"a": 8.655}, "sites": [["K", "8c", 0.25, 0.25, 0.25], ["La", "2a", 0, 0, 0], ["Np", "6b", 0, 0.5, 0.5], ["O", "12d", 0.25, 0, 0.5], ["O", "12e", 0.2724, 0, 0]], "relaxed_in": "r²SCAN", "starting_structure": "a calculated one from the Alexandria database"}, "values": {"refractive_index_at_long_wavelengths": 2.0, "electronic_permittivity": 4.0, "refractive_index_at_589_nm": 2.08, "abbe_number": 13, "onset_of_direct_absorption_at_1_per_μm_eV": 2.84, "onset_above_band_gap_eV": 0.12, "onset_of_direct_absorption_at_10_per_μm_eV": 3.1, "direct_absorption_at_589_nm_per_μm": 0, "efficiency_of_an_ideal_solar_cell_0.5_μm_thick_by_direct_absorption_percent": 5.5}, "ground_state": {"method": "r²SCAN", "program": "dft", "energy_above_hull_meV_per_atom": 24, "magnetic_order": "ferrimagnetic", "kind_of_order_is_decided_in_this_method": false}, "notes_on_the_results": {"notes": ["Spin–orbit coupling takes much of r²SCAN's gap, so this spectrum, which lacks it, may be far from the real one.", "Every transition is moved up by 2.22 eV, which makes the least direct gap 2.81 eV, as in HSE06. The band gap in HSE06 is 2.73 eV, and without phonons nothing is absorbed between the two. The calculated cell is nearly 4 copies of a smaller one, whose bands it folds together, so the least direct gap here may be an indirect gap of that smaller cell.", "The transition across r²SCAN's least direct gap, at Γ in this cell's folded zone, is forbidden or nearly so: its Kane energy 2|p|²/m is under 0.01 eV. No transition at that point up to 3.0 eV higher has a mean Kane energy of 1 eV.", "Some polarisation reaches 1 per μm at 2.82 eV, and at 2.91 eV all of them do, a spread of 0.09 eV.", "Up to 10 eV, the mean ε₂, smoothed by 0.1 eV, has peaks of 1.7 at 3.2 eV, 3.3 at 5.6 eV, 4.2 at 7.2 eV and 4.8 at 8.7 eV.", "Sunlight (AM1.5G) offers 3.7 mA/cm² above the band gap of 2.73 eV, of which a film 500 nm thick on a mirror, with no reflection at its front, absorbs 2.5 by direct transitions. With only the radiative loss of a perfect absorber with that gap, a film's efficiency would be 5.5%. That is as uncertain as the absorption near the edge.", "The shift exceeds the gap that it corrects, so the strength of the absorption near the edge is uncertain. Where that absorption is strong, the index is uncertain too, even at long wavelengths. In a magnet one shift for all transitions is crude, and those within an ion's own shell, which colour many such crystals, are missing. Its magnetic order, with its orbitals, has less symmetry than the given structure, and so adds to any difference between polarisations. Domains, or warmth, would average that part out. With Np, spin–orbit coupling could lower the edge by anything from almost nothing to about 1.2 eV, and no value from this spectrum is corrected for that. If p, d or f levels of Np form a band edge, spin–orbit coupling mixes them, which can brighten a weak or forbidden transition, though not one that parity forbids, and can shrink the spread between polarisations. r²SCAN misplaces the f levels of La and Np, so the transitions from or to them are unreliable.", "The order of its spins splits polarisations that the given structure makes alike, so the spread of the onsets is unsure, and the birefringence may owe something to that order.", "The remaining notes are on the crystal's structure and ground state.", "The magnetic order is undecided, since the lowest states are too close to rank with confidence.", "The gap depends on the order: in r²SCAN and on the same k-points, another state, with opposed spins and no net moment, has a gap that is 0.15 eV wider.", "A distortion to a lower symmetry shifts atoms by up to 0.08 Å, which is averaged out in the structure that is given."]}, "run_times": {"this_property": ["HSE06 single point with band energies, 2 runs (20 atoms, 3×3×3 k-mesh, bands at 6 k-points, spin-polarised): 3.6 to 6.5 min each on 16 vCPUs (AMD EPYC).", "PBEsol+U single point, 2 runs (20 atoms, 2×2×2 k-mesh, spin-polarised): 20 to 22 s each on 4 vCPUs (Intel Xeon).", "PBEsol+U search for the lowest filling of the orbitals (20 atoms, 2×2×2 k-mesh, spin-polarised, light settings): 3.2 min on 4 vCPUs (Intel Xeon).", "r²SCAN single point with independent-particle optics, 2 runs (20 atoms, 108 k-points, spin-polarised): 2.4 min (1 k-point for the optics, 75 empty bands) and 44 min (115 empty bands, k·p interpolation between the k-points) on 16 vCPUs (Intel Xeon).", "Together these used 15 vCPU-hours."]}}